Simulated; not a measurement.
{"formula": "C4H12CuN10O2", "space_group": "P2_1/c", "property": "orbital make-up of the electronic states", "method": {"name": "r²SCAN+rVV10, with Löwdin's projections of the states", "program": "our DFT code", "known_error": "In our tests on 61 crystals, our DFT code and VASP agreed within 0.05 eV on a centre and 1 point on a share nine times in ten, but another choice of orbitals often changes a share by 10 to 60% of itself, and typically moves a centre by 0.1 eV, or by 0.3 for an early metal's d and 0.7 for a metal's p."}, "notes": ["Our DFT code projects the states on free atoms' orbitals, made orthogonal by Löwdin's method, and our own script averages over energy, so counts and shares are approximate.", "A shell's centre is the mean energy of the middle 80% of its filled states, over all its element's atoms, and its marks are the means around their 10% and 90% points. Its count includes its share of the bonds, so a formally empty shell has one too.", "Energies are from the valence-band top, and states are counted down to −12 eV. A shell may have gaps between its marks, so its centre is a mean and needn't be a level. Weight in a distant band can pull a mark far out, and the centre too.", "The shares of the highest filled and the lowest empty state are means over any states that are degenerate with them. Those within 0.3 eV can differ, since a flatter band nearby can outweigh that state.", "The rest of the states lies in shells that aren't named, such as most elements' outer s, or in no orbital, as between the atoms. Most metals' empty p shells aren't projected on, so their neighbours' counts and shares take in part of that weight.", "The remaining notes are on the crystal's structure and ground state.", "Without a U, the gap in r²SCAN+rVV10 of a compound with moments on an open d shell can be several times too narrow.", "r²SCAN+rVV10 can choose the wrong magnetic order, or give one to a crystal that really has none."], "caution": "Some of these results are doubtful; see the notes after them.", "values": {"filled_shells": {"Cu 3d": {"electrons_per_atom": 9.3, "centre_eV": -2.28, "lower_mark_eV": -4.5, "upper_mark_eV": -0.5}, "C 2p": {"electrons_per_atom": 2.5, "centre_eV": -6.29, "lower_mark_eV": -10.6, "upper_mark_eV": -2.4}, "O 2p": {"electrons_per_atom": 5.0, "centre_eV": -4.58, "lower_mark_eV": -8.4, "upper_mark_eV": -2.3}, "N 2p": {"electrons_per_atom": 3.5, "centre_eV": -5.22, "lower_mark_eV": -10.3, "upper_mark_eV": -2.2}, "H 1s": {"electrons_per_atom": 0.5, "centre_eV": -6.9, "lower_mark_eV": -9.3, "upper_mark_eV": -3.6}}, "shares_within_0.3_eV_of_the_valence_band_top_percent": {"Cu 3d": 61, "N 2p": 27, "C 2p": 1, "H 1s": 1, "the rest": 10}, "shares_within_0.3_eV_of_the_conduction_band_bottom_percent": {"Cu 3d": 58, "N 2p": 29, "H 1s": 1, "C 2p": 1, "the rest": 10}, "shares_of_the_highest_filled_state_percent": {"Cu 3d": 62, "N 2p": 28, "C 2p": 1, "the rest": 9}, "shares_of_the_lowest_empty_state_percent": {"Cu 3d": 59, "N 2p": 28, "H 1s": 1, "C 2p": 1, "the rest": 10}, "other_spins_edge_below_the_valence_band_top_eV": 0.27, "other_spins_edge_above_the_conduction_band_bottom_eV": 2.01, "top_and_bottom_have_opposite_spins": false}, "structure": {"cell": {"a": 6.795, "b": 8.751, "c": 8.979, "beta": 108.06}, "sites": [["Cu", "2a", 0, 0, 0], ["C", "4e", 0.017, 0.2105, 0.7682], ["C", "4e", 0.2219, 0.2329, 0.888], ["O", "4e", 0.3923, 0.5483, 0.2234], ["N", "4e", 0.0608, 0.7288, 0.3731], ["N", "4e", 0.1173, 0.6122, 0.7032], ["N", "4e", 0.2498, 0.7087, 0.9318], ["N", "4e", 0.2671, 0.0902, 0.9798], ["N", "4e", 0.2833, 0.6133, 0.8304], ["H", "4e", 0.2151, 0.1727, 0.466], ["H", "4e", 0.3407, 0.2597, 0.8333], ["H", "4e", 0.3165, 0.012, 0.9146], ["H", "4e", 0.383, 0.1056, 0.0833], ["H", "4e", 0.3374, 0.6205, 0.1376], ["H", "4e", 0.4917, 0.0133, 0.6893]], "relaxed_in": "r²SCAN+rVV10", "starting_structure": "a measured one from the Crystallography Open Database"}, "ground_state": {"method": "r²SCAN+rVV10", "program": "our DFT code", "energy_above_hull_meV_per_atom": 204, "magnetic_order": "ferromagnetic", "kind_of_order_is_decided_in_this_method": false}, "notes_on_the_results": {"notes": ["What a shell has below the lowest energy that is counted, as in the 2s bands of N, O and F, is left out, so its count can be short. That limit may run through a band here, so the marks and centres of C 2p and N 2p may depend on it.", "The remaining notes are on the crystal's structure and ground state.", "Its volume ends 6% smaller than in the measured structure from which it began. The calculation leaves out thermal and zero-point expansion.", "The magnetic order is undecided, since the lowest states are too close to rank with confidence."]}, "run_times": {"this_property": ["Our DFT code, r²SCAN+rVV10 single point with density of states (58 atoms, 36 k-points, 441-point k-mesh for the density of states, spin-polarised): 2.6 min on 16 vCPUs (AMD EPYC)."]}}